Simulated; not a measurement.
{"material": "amorphous SiO₂/largely crystalline HfO₂ with an oxide layer of 75% Nb and 25% Y", "family": "dipole layers between amorphous silica and largely crystalline hafnia", "design": {"dopant": "Y", "codopant": "Nb", "share": 75}, "added_cations_1e14_per_cm2": {"Nb": 5.44, "Y": 1.81}, "method": "Learned potentials made this structure. NEP89 quenched the two films, and PET-MAD relaxed them, and then, with every mass set to 25 u, melted the middle of the stack at 5000 K, held it at 3200 K for 4.5 ps, cooled it to 1400 K in 9 ps and then to 100 K, and relaxed it. r²SCAN at 500 eV (PAW, Γ point, dipole correction) then relaxed it for up to 12 steps, towards 0.12 eV/Å. Atoms tagged 0 stayed where the potentials put them, and those tagged 2 moved as one body. The undoped stacks' and crystalline oxides' values were calculated beforehand in the DFT code, with the same PAW files. A threshold shift is the vacuum step of a blank, which is the same stack with a layer of HfO₂, less this stack's.", "check_against_measurements": "This method missed its check: for six elements, differences between mean shifts were 0.32 V off, where 0.25 was allowed and predicting no change gives 0.44. That supports a large change's direction, and not its size. The other quantities are unchecked. No measured shift was compared for Nb. Measured with Y alone, in other stacks: −0.14 V for 0.1 nm of its oxide, and −0.22 V for 0.7 nm (Zheng et al., IEEE Transactions on Electron Devices, 2022).", "limits": "There is no silicon channel, gate metal or fixed charge, and the layer was put at the interface by hand. The potentials have no explicit long-range electrostatics. PET-MAD's energies favour large dipoles more than r²SCAN's do, so it probably exaggerates differences between layers. The slab's free faces can set its gap. The melt's height is fixed by an assumed volume for each oxide, which the added thickness mostly repeats.", "note": "This is one small glass. Its step scatters from glass to glass by 0.6 to 1.2 V, depending on the layer, so only the mean of many is a prediction. A state's shares are as the DFT code divides it among the atoms, and another division would give other shares.", "zero_of_the_shifts": "The blank only adds HfO₂ to HfO₂, which should shift nothing, yet its vacuum step lies 0.26 ± 0.05 V from that of the stack with no layer, for an unknown cause. So the zero of these shifts is unsure by about that much, and those from the blank were mostly more negative than the measured ones. This layer's mean shift is negative from the blank and positive from the stack with no layer, so the calculation doesn't show which way it moves a threshold.", "threshold_shift_of_all_cells_V": {"mean": -0.268, "standard_error": 0.062, "cells": 126, "mean_from_the_stack_with_no_layer": 0.007}, "r2SCAN": {"vacuum_step_hafnia_less_silica_eV": -1.593, "slab_gap_eV": 3.06, "highest_filled_state_shares": {"O": 0.95, "Si": 0.0, "Hf": 0.04, "Nb": 0.01, "Y": 0.0}, "lowest_empty_state_shares": {"O": 0.35, "Si": 0.0, "Hf": 0.06, "Nb": 0.58, "Y": 0.0}, "threshold_shift_V": 0.171, "largest_force_left_eV_per_angstrom": 0.088, "dopants": {"Nb": {"effective_coordination_number": 4.99, "oxygen_bond_angstrom": 1.944, "share_of_its_oxygens_on_Si": 0.26, "share_of_its_oxygens_on_Hf": 0.59}, "Y": {"effective_coordination_number": 5.43, "oxygen_bond_angstrom": 2.269, "share_of_its_oxygens_on_Si": 0.25, "share_of_its_oxygens_on_Hf": 0.67}}, "Si_O_Si_bridges": 43, "oxygens_on_one_Si": 10, "O_O_bonds": 0}, "structure_from_the_learned_potentials": {"cell_angstrom": [10.5, 10.5, 30.0], "elements": "O O Si O O O O O O Si Si O Si Si Si O O O Si O O O Si O O O Si Si O O Si O O O Si O Si O O Si O O O O O Si O Si O Si Si O O Si Si Si O O O O O Si O O O O Si Si O O O O Hf Hf O Hf O O Hf O Hf O O Hf Hf O Hf O Hf O O O O O O Hf O O O O O Hf O Hf O O Hf Hf O O Hf O O O O O O O O O Hf O O O O Hf O O Hf Hf Hf O O Hf O Hf Hf O O O O O Hf O O O Nb O Nb O O Nb O O O O Y Nb O O O O O Y O Nb Nb O O O", "tags": "10000100011111010100010000011110100100011101110110011100100100010010101011121212111122212122221111112211112121212221212212112212111122222222112211111111111111111111111111", "positions_angstrom": [[5.279, 4.567, 10.274], [2.27, 1.735, 8.546], [4.449, 5.534, 6.349], [8.019, 7.15, 5.356], [8.524, 3.012, 6.58], [10.141, 5.217, 10.57], [5.318, 6.712, 5.608], [0.569, 9.319, 8.796], [6.514, 10.289, 7.846], [3.054, 0.838, 9.706], [2.981, 6.772, 12.114], [5.699, 8.611, 9.768], [7.893, 4.29, 14.823], [0.797, 1.019, 16.301], [6.81, 8.898, 8.664], [6.403, 1.77, 12.07], [5.598, 1.404, 5.983], [8.321, 9.048, 9.294], [6.651, 0.181, 6.248], [6.735, 7.722, 7.554], [9.37, 0.597, 8.0], [3.83, 8.114, 16.411], [8.494, 4.187, 7.693], [1.124, 5.967, 8.472], [9.398, 8.479, 7.047], [2.342, 7.92, 7.325], [1.857, 1.486, 6.958], [9.548, 3.706, 10.358], [4.546, 0.918, 10.402], [2.697, 6.775, 13.741], [7.236, 3.122, 12.31], [7.057, 4.287, 8.394], [1.999, 3.419, 12.774], [2.818, 5.676, 6.255], [5.484, 4.293, 8.738], [8.074, 3.119, 13.691], [4.62, 2.615, 6.481], [8.17, 0.663, 5.811], [8.886, 5.684, 7.277], [5.349, 8.352, 11.31], [2.339, 0.829, 16.891], [3.939, 5.464, 12.201], [1.88, 10.378, 6.726], [1.785, 6.568, 11.066], [10.487, 2.646, 11.116], [1.164, 5.461, 10.029], [4.791, 5.529, 7.944], [1.593, 2.861, 11.334], [5.731, 9.713, 12.1], [1.972, 9.331, 7.96], [1.638, 6.504, 7.005], [8.079, 3.472, 10.974], [1.323, 1.662, 14.885], [5.452, 5.382, 11.647], [9.27, 1.555, 6.676], [6.573, 7.714, 5.934], [2.357, 9.756, 14.574], [0.367, 1.914, 6.4], [4.869, 4.063, 5.749], [4.075, 1.047, 13.105], [4.868, 2.918, 8.083], [9.285, 6.987, 6.395], [3.149, 9.836, 8.952], [6.289, 4.413, 12.573], [9.59, 3.572, 8.721], [6.321, 9.27, 5.462], [5.153, 0.751, 11.923], [9.541, 9.507, 8.303], [2.193, 1.381, 10.983], [3.066, 2.214, 6.161], [1.973, 4.057, 10.219], [0.346, 6.641, 6.003], [4.684, 4.423, 20.448], [8.314, 4.472, 20.503], [6.674, 8.478, 20.414], [3.091, 0.687, 23.107], [4.368, 8.556, 18.91], [8.341, 9.778, 22.628], [5.033, 9.769, 20.492], [6.59, 7.373, 24.641], [10.09, 1.866, 19.388], [3.646, 5.342, 16.667], [1.171, 3.206, 18.812], [5.25, 9.492, 17.194], [10.09, 5.934, 23.118], [3.087, 4.56, 24.592], [8.344, 3.27, 24.214], [1.242, 5.702, 18.822], [4.842, 8.521, 24.212], [10.373, 2.061, 17.137], [1.342, 7.05, 22.826], [4.839, 1.805, 22.821], [4.841, 7.052, 22.823], [3.089, 9.81, 24.575], [8.633, 8.08, 15.678], [6.659, 1.986, 18.714], [0.69, 4.973, 15.622], [8.816, 3.487, 18.744], [9.712, 6.225, 17.401], [5.149, 0.504, 18.746], [10.089, 7.372, 24.641], [3.091, 5.933, 23.118], [6.618, 0.448, 20.979], [1.437, 4.363, 20.533], [3.141, 0.068, 20.83], [10.034, 8.366, 20.783], [6.59, 5.937, 23.115], [3.003, 6.981, 18.073], [10.095, 2.12, 24.634], [1.411, 7.506, 16.723], [8.341, 8.524, 24.213], [3.018, 5.605, 21.07], [8.346, 4.529, 22.635], [1.345, 1.804, 22.816], [1.336, 9.776, 22.628], [4.66, 3.304, 18.612], [6.593, 9.816, 24.584], [8.338, 0.739, 19.012], [4.846, 9.777, 22.629], [10.096, 4.562, 24.592], [1.223, 9.651, 20.524], [3.091, 2.117, 24.641], [6.462, 5.658, 20.957], [6.654, 3.245, 20.292], [4.836, 4.526, 22.635], [4.84, 3.269, 24.216], [6.459, 5.303, 17.754], [6.591, 4.563, 24.586], [10.28, 4.136, 17.298], [6.398, 6.874, 19.098], [8.359, 9.684, 20.471], [10.093, 3.208, 20.897], [8.339, 7.053, 22.824], [10.093, 0.685, 23.108], [6.591, 2.123, 24.637], [1.341, 8.52, 24.212], [6.591, 0.687, 23.109], [3.093, 7.37, 24.644], [10.09, 9.814, 24.583], [8.342, 1.804, 22.821], [8.744, 3.914, 16.115], [10.272, 10.221, 16.324], [1.344, 3.269, 24.214], [1.341, 4.525, 22.633], [3.77, 8.096, 11.64], [7.104, 10.46, 16.697], [9.885, 6.568, 15.447], [10.262, 5.758, 20.9], [5.332, 4.256, 16.79], [1.124, 0.538, 19.147], [8.371, 6.29, 19.486], [3.308, 1.166, 14.877], [4.505, 6.039, 19.161], [6.325, 4.6, 15.175], [1.606, 8.08, 19.332], [4.626, 0.203, 15.719], [3.005, 1.743, 18.877], [8.592, 9.418, 16.914], [9.145, 8.727, 18.624], [10.013, 0.43, 21.005], [8.665, 5.681, 14.318], [3.077, 3.1, 20.656], [6.051, 6.9, 11.641], [2.518, 4.448, 14.537], [6.368, 2.612, 16.93], [2.245, 8.082, 15.144], [10.259, 6.992, 19.322], [0.423, 7.617, 14.369], [6.715, 8.173, 17.577], [3.831, 2.915, 15.391]]}, "structure_after_r2SCAN": {"cell_angstrom": [10.5, 10.5, 30.0], "elements": "O O Si O O O O O O Si Si O Si Si Si O O O Si O O O Si O O O Si Si O O Si O O O Si O Si O O Si O O O O O Si O Si O Si Si O O Si Si Si O O O O O Si O O O O Si Si O O O O Hf Hf O Hf O O Hf O Hf O O Hf Hf O Hf O Hf O O O O O O Hf O O O O O Hf O Hf O O Hf Hf O O Hf O O O O O O O O O Hf O O O O Hf O O Hf Hf Hf O O Hf O Hf Hf O O O O O Hf O O O Nb O Nb O O Nb O O O O Y Nb O O O O O Y O Nb Nb O O O", "tags": "10000100011111010100010000011110100100011101110110011100100100010010101011121212111122212122221111112211112121212221212212112212111122222222112211111111111111111111111111", "positions_angstrom": [[5.272, 4.556, 10.272], [2.27, 1.735, 8.546], [4.449, 5.534, 6.349], [8.019, 7.15, 5.356], [8.524, 3.012, 6.58], [10.126, 5.204, 10.572], [5.318, 6.712, 5.608], [0.569, 9.319, 8.796], [6.514, 10.289, 7.846], [3.04, 0.828, 9.7], [2.967, 6.749, 12.074], [5.699, 8.596, 9.764], [7.774, 4.224, 14.799], [0.631, 0.943, 16.186], [6.81, 8.898, 8.664], [6.389, 1.738, 12.029], [5.598, 1.404, 5.983], [8.32, 9.049, 9.292], [6.651, 0.181, 6.248], [6.735, 7.722, 7.554], [9.37, 0.597, 8.0], [3.637, 8.009, 16.283], [8.494, 4.187, 7.693], [1.124, 5.967, 8.472], [9.398, 8.479, 7.047], [2.342, 7.92, 7.325], [1.857, 1.486, 6.958], [9.531, 3.695, 10.357], [4.529, 0.922, 10.387], [2.603, 6.746, 13.68], [7.21, 3.088, 12.289], [7.057, 4.287, 8.394], [1.998, 3.369, 12.751], [2.818, 5.676, 6.255], [5.484, 4.293, 8.738], [8.01, 3.043, 13.69], [4.62, 2.615, 6.481], [8.17, 0.663, 5.811], [8.886, 5.684, 7.277], [5.345, 8.334, 11.304], [2.16, 0.724, 16.79], [3.935, 5.456, 12.193], [1.88, 10.378, 6.726], [1.78, 6.546, 11.026], [10.46, 2.633, 11.119], [1.144, 5.435, 10.013], [4.791, 5.529, 7.944], [1.568, 2.827, 11.314], [5.703, 9.699, 12.094], [1.972, 9.331, 7.96], [1.638, 6.504, 7.005], [8.063, 3.465, 10.97], [1.181, 1.584, 14.779], [5.448, 5.37, 11.643], [9.27, 1.555, 6.676], [6.573, 7.714, 5.934], [2.226, 9.712, 14.417], [0.367, 1.914, 6.4], [4.869, 4.063, 5.749], [4.034, 1.039, 13.059], [4.868, 2.918, 8.083], [9.285, 6.987, 6.395], [3.149, 9.836, 8.952], [6.275, 4.388, 12.563], [9.59, 3.572, 8.721], [6.321, 9.27, 5.462], [5.13, 0.735, 11.901], [9.541, 9.507, 8.303], [2.148, 1.34, 10.963], [3.066, 2.214, 6.161], [1.941, 4.025, 10.201], [0.346, 6.641, 6.003], [4.486, 4.266, 20.336], [8.107, 4.312, 20.393], [6.463, 8.317, 20.291], [2.869, 0.497, 22.998], [4.148, 8.407, 18.779], [8.118, 9.589, 22.519], [4.824, 9.591, 20.382], [6.367, 7.184, 24.532], [9.892, 1.704, 19.283], [3.491, 5.24, 16.566], [1.006, 3.019, 18.74], [5.076, 9.357, 17.074], [9.868, 5.744, 23.009], [2.864, 4.37, 24.483], [8.122, 3.08, 24.105], [1.011, 5.498, 18.687], [4.62, 8.332, 24.103], [10.205, 1.98, 17.019], [1.12, 6.861, 22.717], [4.617, 1.615, 22.712], [4.619, 6.863, 22.714], [2.866, 9.621, 24.466], [8.526, 7.992, 15.611], [6.447, 1.819, 18.624], [0.558, 4.874, 15.578], [8.657, 3.36, 18.666], [9.536, 6.164, 17.338], [4.957, 0.33, 18.637], [9.867, 7.183, 24.532], [2.868, 5.744, 23.009], [6.396, 0.281, 20.864], [1.241, 4.186, 20.441], [2.923, -0.115, 20.718], [9.812, 8.202, 20.688], [6.368, 5.747, 23.006], [2.822, 6.854, 17.938], [9.872, 1.93, 24.526], [1.225, 7.395, 16.598], [8.118, 8.334, 24.104], [2.798, 5.447, 20.953], [8.123, 4.339, 22.526], [1.122, 1.614, 22.707], [1.114, 9.586, 22.519], [4.471, 3.127, 18.506], [6.371, 9.626, 24.475], [8.14, 0.581, 18.885], [4.624, 9.587, 22.52], [9.873, 4.373, 24.483], [1.004, 9.473, 20.413], [2.868, 1.927, 24.532], [6.239, 5.491, 20.846], [6.454, 3.077, 20.196], [4.614, 4.337, 22.526], [4.618, 3.08, 24.107], [6.298, 5.078, 17.739], [6.369, 4.373, 24.477], [10.167, 4.05, 17.265], [6.196, 6.711, 18.97], [8.15, 9.516, 20.36], [9.895, 3.022, 20.809], [8.117, 6.863, 22.715], [9.87, 0.495, 22.999], [6.368, 1.933, 24.528], [1.119, 8.33, 24.104], [6.368, 0.498, 23.0], [2.871, 7.181, 24.535], [9.868, 9.624, 24.474], [8.12, 1.614, 22.712], [8.603, 3.893, 16.106], [10.121, 10.134, 16.209], [1.121, 3.079, 24.105], [1.119, 4.335, 22.524], [3.764, 8.072, 11.615], [6.918, 10.322, 16.577], [9.777, 6.485, 15.374], [10.062, 5.583, 20.787], [5.162, 4.083, 16.709], [0.911, 0.351, 19.033], [8.162, 6.149, 19.417], [3.161, 1.097, 14.781], [4.29, 5.888, 19.048], [6.195, 4.501, 15.138], [1.389, 7.882, 19.243], [4.442, 0.096, 15.631], [2.809, 1.556, 18.804], [8.441, 9.34, 16.821], [8.961, 8.596, 18.518], [9.795, 0.26, 20.891], [8.534, 5.607, 14.266], [2.894, 2.932, 20.568], [6.049, 6.887, 11.645], [2.424, 4.421, 14.526], [6.199, 2.454, 16.832], [2.066, 8.052, 15.026], [10.047, 6.827, 19.219], [0.284, 7.522, 14.246], [6.515, 8.013, 17.463], [3.7, 2.837, 15.358]]}, "run_times": ["melt and quench of 2 cells with the learned potential PET-MAD, 64 runs (170 atoms): 3,307 to 7,091 s each on 4 vCPUs (AMD EPYC, Intel Xeon).", "r²SCAN relaxation, 127 runs (170 atoms): 112 to 1,051 s each on 16 vCPUs (AMD EPYC, Intel Xeon).", "HSE06 single point, 4 runs (170 atoms): 429 to 949 s each on 16 vCPUs (AMD EPYC, Intel Xeon)."]}